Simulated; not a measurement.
{"formula": "KSrBeCl5", "space_group": "C2/c", "property": "relaxed structure and formation energy", "method": {"name": "r²SCAN+rVV10", "program": "dft"}, "notes": ["A learned potential took the relaxation's first steps, and DFT finished it. No distortion of lower symmetry was looked for, except any that an order of spins or orbitals brings, so the crystal may be unstable against one.", "The hull is built from a list of measured and predicted phases of these elements, in the same method. Most of those were relaxed by a learned potential and then loosely by DFT, which in a few left the potential's cell as it was.", "A label such as Cl1 counts that element's sites, in the structure's order.", "The formation energy is relative to bcc K, fcc Sr (ferromagnetic in r²SCAN+rVV10, unlike the real metal; the moments lower that metal by about 8 meV per Sr atom), hcp Be and Cl₂ molecules.", "Our list of phases has no other structure of this formula, so none was compared.", "The gap of a halide in r²SCAN+rVV10 is typically 25 to 35% too narrow, by our tests."], "structure": {"cell": {"a": 8.732, "b": 11.717, "c": 9.688, "beta": 112.86}, "sites": [["K", "4e", 0, 0.3624, 0.25], ["Sr", "4a", 0, 0, 0], ["Be", "4e", 0, 0.6878, 0.25], ["Cl", "4e", 0, 0.1106, 0.25], ["Cl", "8f", 0.1274, 0.2132, 0.6581], ["Cl", "8f", 0.1567, 0.4139, 0.9184]], "relaxed_in": "r²SCAN+rVV10", "before_relaxation": {"source": "a calculated one from the Alexandria database", "space_group": "C2/c", "cell": {"a": 8.955, "b": 11.781, "c": 10.093, "beta": 113.13}, "sites": [["K", "4e", 0, 0.3577, 0.25], ["Sr", "4a", 0, 0, 0], ["Be", "4e", 0, 0.6859, 0.25], ["Cl", "4e", 0, 0.103, 0.25], ["Cl", "8f", 0.1207, 0.2146, 0.6573], ["Cl", "8f", 0.1581, 0.4163, 0.9087]]}}, "values": {"formation_energy_eV_per_atom": -2.272, "energy_above_hull_meV_per_atom": 77, "cohesive_energy_eV_per_atom": 3.94, "band_gap_eV": 6.01, "gap_is_direct": true, "least_direct_gap_eV": 6.01, "density_g_per_cm3": 2.28, "volume_Å3_per_atom": 28.54, "magnetic_order": "none", "dimensions_of_bonding": 3, "is_polar": false, "nearest_neighbours_Å": {"Be–Cl": 2.04, "Sr–Cl": 2.75, "K–Cl": 2.95}, "neighbours": {"K": "5 Cl (1 at 2.95, 2 at 3.11 and 2 at 3.15 Å)", "Sr": "6 Cl (2 at 2.75, 2 at 2.92 and 2 at 2.96 Å) [SrCl₆ octahedron, angles 86 to 94°]", "Be": "4 Cl (2 at 2.04 and 2 at 2.05 Å) [BeCl₄ tetrahedron]", "Cl1": "2 Sr at 2.75 Å and 1 K at 2.95 Å", "Cl2": "1 Be at 2.04 Å, 1 Sr at 2.92 Å and 1 K at 3.15 Å", "Cl3": "1 Be at 2.05 Å, 1 Sr at 2.96 Å and 1 K at 3.11 Å"}, "shortest_distances_of_other_pairs_Å": {"K–Be": 3.81}, "lowest_mixture_of_other_formulas": [{"formula": "K2BeCl4", "space_group": "Pnma", "share_of_atoms": 0.438, "formation_energy_eV_per_atom": -2.112, "structure_is_by_analogy": true}, {"formula": "SrBeCl4", "space_group": "Pnna", "share_of_atoms": 0.375, "formation_energy_eV_per_atom": -2.333, "structure_is_by_analogy": true}, {"formula": "SrCl2", "space_group": "Pnma", "share_of_atoms": 0.188, "formation_energy_eV_per_atom": -2.932, "structure_is_by_analogy": true}], "energy_above_that_mixture_meV_per_atom": 77}, "notes_on_the_results": {"notes": ["Through its 6 Cl, Sr shares corners with 2 Sr (Sr–Cl–Sr 124°) and 4 Be. Through its 4 Cl, Be shares corners with 4 Sr. That count leaves out K.", "The SrCl₂ in the mixture lies 9 meV per atom below a measured form, which is in space group Fm-3m (COD 1541509).", "No moments survive from a start with parallel spins.", "The band gap is direct, at Γ."], "on_the_method": {"known_error": "On compounds with a large volume per atom in our tests, it missed measured formation enthalpies by 0.06 eV per atom and volumes by 1.7% on average. Its competing phases and elements may have used any of our builds. Put on one zero, their energies agreed within 0.13 meV per atom in nine of ten, but about one magnetic run in fifty ended in another state."}}, "run_times": {"relaxation_and_ground_state": ["The learned potential PET-MAD, first guess at the structure, which DFT may not use (16 atoms): 12 s on 4 vCPUs (AMD EPYC).", "r²SCAN+rVV10 single point, 2 runs (16 atoms): 7 s (3×3×3 k-mesh, spin-polarised) and 11 s (100 k-points) on 16 vCPUs (Intel Xeon).", "r²SCAN+rVV10 relaxation (16 atoms, 3×3×3 k-mesh, 5 steps): 8 s on 16 vCPUs (Intel Xeon).", "r²SCAN+rVV10 single point with band energies (16 atoms, 24 k-points, bands at 55 k-points): 10 s on 16 vCPUs (Intel Xeon).", "r²SCAN+rVV10 single point with band energies (16 atoms, 24 k-points, bands at 5 k-points): 19 s on 4 vCPUs (Intel Xeon).", "Together these used 12 vCPU-minutes."]}}